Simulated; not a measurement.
{"formula": "Gd4GeI6", "space_group": "C2/c", "property": "magnetic ground state among collinear orders", "method": {"name": "r²SCAN+rVV10", "program": "dft", "known_error": "On compounds whose moments are Gd's in our tests, it told rightly whether a magnet has a net moment or is an antiferromagnet in 74 of 88, and gave a net moment to 14 of the 68 antiferromagnets. Its competing phases and elements may have used any of our builds. Put on one zero, their energies agreed within 0.13 meV per atom in nine of ten, but about one magnetic run in fifty ended in another state."}, "notes": ["The moments are spins alone, and a site's is that within a sphere whose radius is about 0.4 of its atom's shortest bond.", "A label such as Gd1 counts that element's sites, in the structure's order.", "Without a U, r²SCAN+rVV10 can turn an insulating oxide or halide with moments into a metal."], "caution": "Some of these results are doubtful; see the notes after them.", "structure": {"cell": {"a": 19.284, "b": 12.093, "c": 13.594, "beta": 97.62}, "sites": [["Gd", "8f", 0.0318, 0.112, 0.0909], ["Gd", "8f", 0.0362, 0.3546, 0.6047], ["Gd", "8f", 0.0959, 0.1228, 0.8147], ["Gd", "8f", 0.1684, 0.1248, 0.5466], ["Ge", "8f", 0.0353, 0.1231, 0.6088], ["I", "8f", 0.0378, 0.3776, 0.1091], ["I", "8f", 0.1094, 0.3825, 0.8222], ["I", "8f", 0.1106, 0.1395, 0.316], ["I", "8f", 0.1819, 0.1309, 0.0327], ["I", "8f", 0.182, 0.3807, 0.5348], ["I", "8f", 0.2472, 0.1222, 0.7532]], "relaxed_in": "r²SCAN+rVV10", "starting_structure": "a measured one from the Crystallography Open Database"}, "values": {"magnetic_order": "antiferromagnetic", "kind_of_order_is_decided_in_this_method": true, "net_moment_μB_per_formula_unit": 0.0, "site_moments_μB": {"Gd1": [7.14, -7.14, 7.1, -7.1], "Gd2": [7.11, -7.11], "Gd3": [7.14, -7.14], "Gd4": [7.11, -7.11], "Ge": [0.14, -0.14, 0.06, -0.06]}, "list_of_orders": [{"order": "the ground state's order (spins opposed in none of the Gd1–Gd1 pairs at 3.78 Å, none of the Gd3–Gd3 pairs at 3.87 Å, half of the Gd1–Gd4 pairs at 3.99 Å, all of the Gd2–Gd4 pairs at 6.35 Å, half of the Gd1–Gd4 pairs at 6.43 Å and half of the Gd1–Gd2 pairs at 6.44 Å)", "energy_meV_per_magnetic_atom": -15.4}, {"order": "spins opposed in none of the Gd1–Gd1 pairs at 3.78 Å, all of the Gd3–Gd3 pairs at 3.87 Å, none of the Gd1–Gd4 pairs at 3.99 Å, all of the Gd2–Gd4 pairs at 6.35 Å, all of the Gd1–Gd4 pairs at 6.43 Å and none of the Gd1–Gd2 pairs at 6.44 Å", "energy_meV_per_magnetic_atom": -14.1}, {"order": "spins opposed in all of the Gd1–Gd1 pairs at 3.78 Å, none of the Gd3–Gd3 pairs at 3.87 Å, none of the Gd1–Gd4 pairs at 3.99 Å, all of the Gd2–Gd4 pairs at 6.35 Å, all of the Gd1–Gd4 pairs at 6.43 Å and none of the Gd1–Gd2 pairs at 6.44 Å", "energy_meV_per_magnetic_atom": -13.3}, {"order": "parallel spins", "energy_meV_per_magnetic_atom": 0}, {"order": "spins opposed in none of the Gd1–Gd1 pairs at 3.78 Å, none of the Gd3–Gd3 pairs at 3.87 Å, all of the Gd1–Gd4 pairs at 3.99 Å, all of the Gd2–Gd4 pairs at 6.35 Å, all of the Gd1–Gd4 pairs at 6.43 Å and all of the Gd1–Gd2 pairs at 6.44 Å", "energy_meV_per_magnetic_atom": 7.8}]}, "ground_state": {"method": "r²SCAN+rVV10", "program": "dft", "energy_above_hull_meV_per_atom": 0}, "notes_on_the_results": {"notes": ["By their coarse meshes of k-points, the list's energies can be several meV off.", "Spins are parallel out to 3.92 Å, and opposed in half of the Gd1–Gd4 pairs at 3.99 Å and in none of the Gd2–Gd3 pairs at 4.04 Å. The pairs that I bridges at over 140° are Gd–I–Gd at 6.31 Å (173°), all opposed; and Gd–I–Gd at 6.40 Å (168°) and 6.45 Å (174°), half opposed.", "This is the lowest state found from 69 collinear starts. The list's distances and energies, per Gd, are from rougher runs with fewer k-points, on the structure relaxed from parallel spins. With the two compared states relaxed and with the full k-points, this state lies 18.0 meV per Gd below parallel spins. The list leaves out further states, from −10.7 up.", "By our own fit to the orders' energies, the couplings compete. So a non-collinear order, which this search leaves out, may be lower on the undistorted crystal, although this order's distortion can make up for that.", "In its magnetic order, a distortion shifts atoms by up to 0.04 Å, which is averaged out in the structure that is given.", "A further run with spin–orbit coupling didn't finish.", "The ground state leaves out spin–orbit coupling, which would change its few states at the Fermi level.", "r²SCAN+rVV10 can choose the wrong magnetic order in a metal."]}}